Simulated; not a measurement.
{"subject": "Segregation of P in place of Si to the coincidence interface of Si-terminated CoSi2(111) with N-terminated wurtzite AlN(000-1)", "series": ["Guests in place of Si at the coincidence interface of Si-terminated CoSi2(111) with N-terminated wurtzite AlN(000-1), in which the guest changes", "P in place of Si at the interfaces of CoSi2 (fluorite), in which the other material or the faces that meet changes"], "method": "Plane-wave PAW r²SCAN, at a cutoff of 510 eV, with no spin–orbit coupling, zero-point energy or entropy. The periodic cell has 212 sites and one guest for every 1.10 nm² of the interface, 11.3 Å from its images. Its size is fixed, and its second interface, whose atoms are held, is 12.4 Å away across the CoSi2. The learned potential PET-MAD proposed forms at the interface from 94 starts. r²SCAN relaxed 7 of those forms, mostly the likeliest to be lowest. The perfect crystal, in a cell of 96 sites, was searched likewise. Throughout, the perfect crystal included, the guest replaces one Si atom. It may prefer another sort of site, which isn't compared here. A guest beside a vacancy wasn't tried, and a large one may lie lower there. Nor was it tried on the sites of the AlN or inside that, where it may lie lower. Relaxations ran to 0.015 eV/Å, looser than the program's default, on 4 k-points with a Gaussian smearing of 0.25 eV. Each energy is a single point on 25 k-points, at a smearing of 0.15 eV, with a search for lower electronic states, extrapolated to no smearing. In those the program solves a few k-points and interpolates to the rest, which isn't its default, and the search's trials take a coarser mesh. The other cells' meshes are about as dense. The other methods are such single points on r²SCAN's lowest structures, scaled to their own volume of CoSi2: PBEsol (480 eV, lengths × 0.9993) and RPBE (480 eV, lengths × 1.0144). Neighbours are an element's atoms up to 1.25 times as far as its nearest. A segregation energy is a form's energy less that of the guest's lowest form in the perfect crystal, so a negative one means that the interface binds it. Whether the guest would dissolve or precipitate isn't tested.", "known_errors": "In our tests on 6 cases at interfaces, twice the area moved the lowest segregation energy by 0.04 eV on average (8% of the mean size, and at most 0.11 eV), and the change in the work of separation by 0.07 eV on average (8% of the mean size, and at most 0.18 eV). Harder searches on other potentials found a form over 0.05 eV lower, in the bulk or at the interface, in none of 20 random cases, and on the faces in 4 of 20. None of those tests had a compound wire or SiO2. ", "lab_check": "Too few measurements could be compared to pass or fail our segregation energies at interfaces. Against the only one, a loosely measured enthalpy at Al's interface with Al₂O₃, r²SCAN bound the guest too weakly, by 57% of the measured size.", "clean_interface": {"method": "r²SCAN", "surface_cells_of_wire_and_partner": [9, 13], "angle_between_their_shortest_lattice_vectors_deg": 13.9, "wire_strain_percent": 0, "partner_principal_strains_percent": [0.7, 0.7], "wire_thickness_A": 12.4, "partner_thickness_A": 10.2, "wire_atoms_in_a_full_layer": 27, "wire_atoms_added_at_the_interface": 0, "wires_outer_layers": [{"atoms": 27, "spacing_from_the_partners_first_layer_A": 2.49}], "pairs_across_the_interface": {"Co-Al": {"shortest_A": 2.85, "within_2.96_A": {"pairs_per_nm2": 0.9, "mean_A": 2.85}}, "Co-N": {"shortest_A": 2.1, "within_2.36_A": {"pairs_per_nm2": 2.7, "mean_A": 2.16}}, "Si-Al": {"shortest_A": 2.71, "within_2.78_A": {"pairs_per_nm2": 5.4, "mean_A": 2.74}}, "Si-N": {"shortest_A": 1.81, "within_2.18_A": {"pairs_per_nm2": 9.1, "mean_A": 1.85}}}, "a_layer_of_the_wire": "It has 3 planes, over which its values are means. The outermost plane is 1.77 Å from the partner's first layer.", "work_of_separation_J_m2": 3.28, "work_of_adhesion_against_a_perfect_face_J_m2": 3.28, "work_of_parting_one_layer_within_the_wire_J_m2": 2.78, "found_by": "learned potentials' searches over translations and the number of the wire's formula units, with the lowest forms relaxed in r²SCAN. The orientation and termination were chosen, and the interface was kept sharp."}, "in_the_perfect_crystal": [{"form": "in place of Si", "r²SCAN": {"site_without_the_guest": {"neighbours": "4 Co at a mean 2.30 Å and 6 Si at a mean 2.66 Å", "Voronoi_volume_A3": 13.5}, "guest_to_neighbours_A": {"Co": [2.23, 2.23, 2.24, 2.24], "Si": [2.69, 2.69, 2.69, 2.7, 2.7, 2.7]}, "guest_Voronoi_volume_A3": 13.3, "largest_move_of_the_host_A": 0.07, "guest_Bader_charge_e": -0.36}}], "at_the_interface": [{"form": "in place of Si, 2.1 Å from the plane", "such_places_per_nm2": 0.91, "r²SCAN": {"site_without_the_guest": {"neighbours": "4 Co at a mean 2.35 Å and 4 Si at a mean 2.58 Å", "Voronoi_volume_A3": 13.3}, "guest_to_neighbours_A": {"Co": [2.14, 2.24, 2.27, 2.64], "Si": [2.31, 2.5, 2.75, 2.86]}, "guest_Voronoi_volume_A3": 13.2, "largest_move_of_the_host_A": 0.09, "guest_Bader_charge_e": -0.74, "segregation_energy_eV": -0.18}}, {"form": "in place of Si, 2.4 Å from the plane", "such_places_per_nm2": 0.91, "r²SCAN": {"site_without_the_guest": {"neighbours": "4 Co at a mean 2.30 Å and 4 Si at a mean 2.55 Å", "Voronoi_volume_A3": 13.3}, "guest_to_neighbours_A": {"Co": [2.2, 2.24, 2.25, 2.27], "Si": [2.43, 2.47, 2.68, 2.78]}, "guest_Voronoi_volume_A3": 13.1, "largest_move_of_the_host_A": 0.16, "guest_Bader_charge_e": -0.5, "segregation_energy_eV": -0.07}}, {"form": "in place of Si, 3.5 Å from the plane (the roomiest site)", "such_places_per_nm2": 0.91, "r²SCAN": {"site_without_the_guest": {"neighbours": "4 Co at a mean 2.38 Å and 5 Si at a mean 2.75 Å", "Voronoi_volume_A3": 15.5}, "guest_to_neighbours_A": {"Co": [2.26, 2.28, 2.28, 2.44], "Si": [2.63, 2.66, 2.88, 2.88, 2.95]}, "guest_Voronoi_volume_A3": 15.2, "largest_move_of_the_host_A": 0.08, "guest_Bader_charge_e": -0.37, "segregation_energy_eV": -0.06}}, {"form": "in place of Si, 2.5 Å from the plane", "such_places_per_nm2": 0.91, "r²SCAN": {"site_without_the_guest": {"neighbours": "4 Co at a mean 2.25 Å and 5 Si at a mean 2.51 Å", "Voronoi_volume_A3": 11.9}, "guest_to_neighbours_A": {"Co": [2.15, 2.17, 2.19, 2.21], "Si": [2.43, 2.52, 2.56, 2.58, 2.58]}, "guest_Voronoi_volume_A3": 11.7, "largest_move_of_the_host_A": 0.08, "guest_Bader_charge_e": -0.44, "segregation_energy_eV": -0.04}}, {"form": "in place of Si, 2.6 Å from the plane", "such_places_per_nm2": 0.91, "r²SCAN": {"site_without_the_guest": {"neighbours": "4 Co at a mean 2.26 Å and 6 Si at a mean 2.60 Å", "Voronoi_volume_A3": 12.4}, "guest_to_neighbours_A": {"Co": [2.16, 2.19, 2.2, 2.26], "Si": [2.5, 2.58, 2.59, 2.6, 2.63, 2.95]}, "guest_Voronoi_volume_A3": 12.3, "largest_move_of_the_host_A": 0.1, "guest_Bader_charge_e": -0.39, "segregation_energy_eV": 0.01}}, {"form": "in place of Si, 2.3 Å from the plane", "such_places_per_nm2": 0.91, "r²SCAN": {"site_without_the_guest": {"neighbours": "4 Co at a mean 2.31 Å and 5 Si at a mean 2.55 Å", "Voronoi_volume_A3": 12.7}, "guest_to_neighbours_A": {"Co": [2.19, 2.25, 2.27, 2.34], "Si": [2.33, 2.51, 2.53, 2.56]}, "guest_Voronoi_volume_A3": 12.5, "largest_move_of_the_host_A": 0.08, "guest_Bader_charge_e": -0.67, "segregation_energy_eV": 0.06}}, {"form": "in place of Si, 0.7 Å from the plane (the tightest site)", "such_places_per_nm2": 0.91, "r²SCAN": {"site_without_the_guest": {"neighbours": "1 N at a mean 1.81 Å, 3 Co at a mean 2.27 Å and 3 Si at a mean 2.49 Å", "Voronoi_volume_A3": 11.2}, "guest_to_neighbours_A": {"N": [1.78], "Co": [2.14, 2.19, 2.22], "Si": [2.35, 2.37, 2.87]}, "guest_Voronoi_volume_A3": 10.6, "largest_move_of_the_host_A": 0.15, "guest_Bader_charge_e": -0.16, "segregation_energy_eV": 0.26}}], "lowest_form": {"segregation_energy_eV": {"r²SCAN": -0.18, "PBEsol": -0.07, "RPBE": -0.15}, "agreement": "The methods agree on the sign. In r²SCAN, PBEsol and RPBE the interface binds the guest. They span 0.11 eV, or 61% of the largest."}, "cohesion": {"method": "The cell is parted between its two materials by 13 Å of vacuum, with a dipole correction, and relaxed. The change in the work of separation is the guest's energy on the faces less that in its lowest form at the interface (Rice and Wang's measure), so a positive one strengthens it and a negative one embrittles it. This is ideal brittle parting, with no plasticity, and it matters only as far as the guest gathers there. r²SCAN relaxed 3 of the potential's forms on the faces. The two materials stay joined at the cell's second interface.", "lab_check": "This sort missed its lab check, of the sign of a guest's effect on adhesion. With the guest in the lowest form that counted on either face, r²SCAN (in some cases r²SCAN+rVV10) had the right sign in 12 of 13 cases where it lowers a measured adhesion, and in 6 of 11 where it raises one (3 of 11 before we found values on oxides' faces unsound, and stopped counting them). With the guest kept on the wire's face those were 9 of 13 and 9 of 11. Most of the measurements are loose, and a bare face can be far more reactive than a real one.", "doubts": ["Some of these results are doubtful; see the notes after them."], "with_the_guest_on_the_face_of_the_wire": {"form": "in place of Si, in the outermost plane of the face of CoSi2", "r²SCAN": {"site_without_the_guest": {"neighbours": "3 Co at a mean 2.27 Å and 3 Si at a mean 2.61 Å"}, "guest_to_neighbours_A": {"Co": [2.21, 2.22, 2.22], "Si": [2.62, 2.63, 2.63]}, "largest_move_of_the_host_A": 0.06, "guest_Bader_charge_e": -0.36, "change_in_work_function_eV": 0.01, "segregation_energy_eV": -0.91}, "change_in_work_of_separation_eV_per_guest": {"r²SCAN": -0.73, "PBEsol": -0.76, "RPBE": -0.73}, "at_this_coverage": {"r²SCAN": {"J_m2": -0.11, "percent_of_the_clean_work": -3.2}}, "agreement": "The methods agree on the sign. In r²SCAN, PBEsol and RPBE it lowers the work of this parting, which may not be the easiest. They span 0.03 eV, or 4% of the largest."}, "with_the_guest_on_the_face_of_the_other_material": "No form there counted, so there's no value, though that parting may be the easier one.", "notes_on_the_results": {"doubts": ["In r²SCAN, PBEsol and RPBE, on the faces, the cell without the guest is magnetic, and the guest can change its moments.", "The clean CoSi2 parts more easily within itself, so this isn't where the joint would break, and its own atoms may also gain by staying on the other face."]}}, "structure": {"about": "The lowest form at the interface, relaxed in r²SCAN, in Å, from the guest outwards. The interface is normal to z.", "cell": [[11.276, 0.0, 0.0], [-5.638, 9.765, 0.0], [-1.147, 0.171, 22.609]], "atoms": "P 0.00 0.00 0.00; Co 1.61 -1.05 0.96; Co 0.21 0.33 -2.20; Co 0.29 2.25 0.05; Si -1.51 1.36 1.09; Si -1.64 -0.98 -1.61; Co -1.96 -1.52 0.90; Si 2.14 -0.81 -1.53; Si 2.06 1.59 1.17; Si 0.08 -2.84 1.26; N 1.02 -0.62 3.04; Si 0.24 2.60 -2.12; N -1.29 1.57 2.87; Si -3.55 -0.28 -0.21; Al -0.72 -0.18 3.50; Si 1.92 -3.14 -0.34; Si -1.63 -3.35 -0.38; Si -1.61 3.35 -0.53; Si 0.23 -1.77 -3.32; Co -3.31 1.93 -0.01; N -2.07 -1.32 3.00; Si 3.74 -0.08 1.34; Si -1.59 1.37 -3.40; Si 2.23 3.46 -0.35; N 1.89 2.24 2.91; Si 2.13 1.33 -3.29; Co -3.39 0.30 -2.43; Co -1.67 -2.96 -2.62; Al 2.26 0.56 3.68; Co 2.12 -2.85 -2.60; Al 0.12 2.78 3.41; Si 3.52 -2.43 1.24; Al 1.51 -2.30 3.57; Si 0.23 -3.98 -2.10; Si 0.06 4.42 1.03; N 0.12 -3.44 2.97; Co 4.23 1.73 0.17; Co 4.00 0.26 -2.35; Co 0.25 -4.68 0.00; Si -3.46 2.54 -2.16; Si 0.26 0.31 -4.80; Co -1.62 3.63 -2.82; Si -4.23 -2.13 1.28; Al -1.69 -3.07 3.50; Co 2.17 3.60 -2.63; Al -3.04 2.18 3.39; N 3.99 0.12 3.13; Si 4.01 2.48 -1.97; Al -3.75 -0.75 3.56; Si -5.02 0.99 1.10; Si -3.48 -1.85 -3.44; N 3.31 -2.81 3.01; N -4.44 0.95 2.88; N -0.24 4.55 2.85; Si -3.48 4.08 0.94; N -0.74 -0.10 5.42; Co 5.44 -1.01 0.20; Si 4.02 -1.83 -3.37; Co 3.85 -4.30 0.12; Si 0.30 4.69 -3.51; Co 0.25 -1.83 -5.64; Al 3.04 3.68 3.53; N -3.41 3.97 2.81; Si -1.63 -2.94 -4.92; Si -3.48 0.29 -4.86; N 2.28 0.64 5.53; Si -5.25 2.92 -0.47; N -2.94 -4.37 2.95; Co -1.60 1.36 -5.66; Si 4.00 -4.02 -2.10; N 0.11 2.86 5.33; Al 4.60 -1.58 3.62; Si 2.13 -2.91 -4.92; N 1.46 -2.36 5.46; Co 2.12 1.37 -5.59; Al 0.97 -0.62 6.06; Si 4.00 0.31 -4.77; Al -1.21 1.64 5.97; Si 5.95 -0.79 -1.96; Si -1.60 3.59 -5.06; N -1.63 -3.09 5.42; N -2.95 2.17 5.32; Si 2.14 3.57 -4.94; Si -5.38 1.37 -3.35; Al -2.05 -1.33 6.00; Si 5.77 -3.26 -0.35; N -3.80 -0.80 5.44; Si -1.61 -0.78 -6.49; Al 1.83 2.40 6.04; Al 3.64 -4.63 3.39; Si 2.14 -0.77 -6.45; Si -3.52 4.72 -3.48; Si 0.27 2.47 -6.46; Al 0.11 -3.58 6.00; Co -3.50 -1.85 -5.76; Co -5.39 3.62 -2.63; Co 5.94 -2.95 -2.61; Co 4.02 -1.83 -5.66; Al -6.10 1.52 3.55; N 3.11 3.65 5.42; N 4.49 -1.60 5.48; Al 4.02 0.16 6.06; N 6.35 -2.10 2.98; Al 3.18 -2.88 6.01; Al -4.25 0.95 6.00; Co 0.29 4.68 -5.81; Al -0.33 4.62 5.94; Si 0.26 -4.00 -6.48; Al -5.14 4.53 3.44; Si -3.50 2.47 -6.39; N -6.51 3.32 2.89; Al -3.37 3.92 5.95; Co -5.39 1.38 -5.60; N 3.59 -4.63 5.32; Si -6.89 3.75 1.11; Al -2.93 -4.35 5.98; Si 4.00 2.46 -6.43; N 0.98 -0.60 7.95; N -1.19 1.66 7.88; Si 0.28 -1.86 -7.92; Si -5.40 3.59 -4.95; Co -3.51 4.68 -5.72; Si -1.62 1.37 -7.93; N -6.00 1.46 5.43; Si 5.91 -2.92 -4.94; N -2.06 -1.33 7.90; Si 2.11 1.38 -7.89; Al 6.66 -3.90 3.51; N 1.85 2.41 7.93; Al -0.76 -0.09 8.53; Si 4.02 -3.99 -6.49; N -5.11 4.44 5.36; N 0.11 -3.59 7.90; Si 5.89 -0.75 -6.46; Al 2.27 0.65 8.54; Al 6.21 -2.10 6.02; N 4.02 0.15 7.94; Si 7.76 -4.07 -1.79; Si -3.48 -1.86 -8.04; Al 1.42 -2.35 8.53; Al 0.12 2.90 8.49; Co 7.86 -4.26 0.81; N 3.15 -2.87 7.91; N -4.24 0.92 7.90; Co -1.55 -0.81 -8.87; Si 4.02 -1.81 -7.92; N -0.32 4.63 7.84; Co 2.14 -0.77 -8.83; Co 0.25 2.47 -8.81; Al -1.63 -3.08 8.48; Al -2.92 2.16 8.48; Si 0.29 0.32 -9.29; Si -7.28 4.67 -3.50; Al -3.80 -0.85 8.48; Si 0.27 4.69 -8.07; Al -6.41 3.20 6.01; N 6.60 -3.86 5.41; N -3.36 3.91 7.86; N -2.91 -4.34 7.86; Co -3.50 2.48 -8.66; Si -5.40 1.41 -7.90; Co 0.28 -4.02 -8.84; Al 4.45 -1.62 8.50; Si -3.49 4.68 -7.96; Si -3.48 0.34 -9.26; Co 3.94 2.44 -8.79; Si -1.58 -2.93 -9.38; Si 2.13 -2.91 -9.30; Si -1.65 3.58 -9.26; Si 4.01 0.30 -9.28; Si 2.13 3.53 -9.36; N 6.18 -2.10 7.89; Al 3.60 -4.62 8.47; Co -7.27 4.67 -5.79; N -0.76 -0.09 10.44; Al -5.98 1.42 8.50; Co 4.02 -3.93 -8.86; Co 5.89 -0.74 -8.81; N -6.40 3.19 7.91; N 2.29 0.66 10.45; N 0.15 2.91 10.39; N 1.42 -2.36 10.44; Al -5.08 4.43 8.48; Si 7.79 -4.00 -6.52; N -1.65 -3.06 10.38; N -2.92 2.13 10.38; N -3.85 -0.87 10.38; Al 0.98 -0.59 11.16; Al -1.17 1.71 11.03; Si -5.38 3.54 -9.26; Al -2.12 -1.29 11.05; Al 6.61 -3.86 8.39; N 4.43 -1.64 10.40; Si 5.88 -2.89 -9.37; Al 1.92 2.44 11.05; Al 0.05 -3.61 11.03; Al 4.06 0.11 11.03; Al -4.25 0.90 10.94; Si -7.28 4.65 -8.05; Al 3.14 -2.94 11.06; Al -0.24 4.68 10.97; N 3.64 -4.65 10.37; N -5.99 1.43 10.39; Al -3.33 3.90 10.95; Al -2.98 -4.29 10.96; Al -8.14 3.69 8.49; N -5.06 4.44 10.38; Co 7.78 -4.02 -9.26; Al 6.17 -2.18 10.96; N 6.62 -3.86 10.24; Al -6.38 3.20 10.95; N -8.12 3.73 10.39"}, "run_times": ["relaxations with the learned potential PET-MAD, which propose the guest's sites, 3 runs (96 to 212 atoms): 45 to 927 s each on 16 vCPUs (AMD EPYC).", "r²SCAN relaxation, 11 runs (96 to 212 atoms): 68 to 965 s each on 8 vCPUs (AMD EPYC, Intel Xeon).", "r²SCAN single point, with a search for lower electronic states, in the DFT code, 2 runs (96 atoms): 477 to 519 s each on 8 vCPUs (AMD EPYC).", "PBEsol stresses of the perfect crystal, for its lattice, in the DFT code (3 atoms): 6 s on 16 vCPUs (AMD EPYC).", "PBEsol single point, with a search for lower electronic states, in the DFT code, 2 runs (96 atoms): 275 to 788 s each on 8 vCPUs (AMD EPYC, Intel Xeon).", "RPBE stresses of the perfect crystal, for its lattice, in the DFT code (3 atoms): 6 s on 16 vCPUs (AMD EPYC).", "RPBE single point, with a search for lower electronic states, in the DFT code, 2 runs (96 atoms): 225 to 495 s each on 8 vCPUs (AMD EPYC, Intel Xeon).", "r²SCAN single point, with a search for lower electronic states, in the DFT code, 4 runs (212 atoms): 1,184 to 1,503 s each on 16 vCPUs (AMD EPYC, Intel Xeon, Intel Xeon 6975P-C).", "r²SCAN single point, with a search for lower electronic states, in the DFT code, in which at least one calculation stopped for want of memory, 4 runs (212 atoms): 1,094 to 2,998 s each on 16 vCPUs (AMD EPYC, Intel Xeon).", "r²SCAN single point, with a search for lower electronic states, in the DFT code, 2 runs (212 atoms): 641 to 1,415 s each on 32 vCPUs (AMD EPYC, Intel Xeon).", "r²SCAN single point, with a search for lower electronic states, in the DFT code, 4 runs (212 atoms): 72 to 130 s each on one H100.", "PBEsol single point, with a search for lower electronic states, in the DFT code (212 atoms): 259 s on 32 vCPUs (AMD EPYC).", "PBEsol single point, with a search for lower electronic states, in the DFT code (212 atoms): 445 s on 16 vCPUs (AMD EPYC).", "RPBE single point, with a search for lower electronic states, in the DFT code (212 atoms): 336 s on 32 vCPUs (AMD EPYC).", "RPBE single point, with a search for lower electronic states, in the DFT code, 2 runs (212 atoms): 35 to 84 s each on one H200.", "r²SCAN relaxation, 4 runs (212 atoms): 843 to 2,306 s each on 16 vCPUs (AMD EPYC, Intel Xeon, Intel Xeon 6975P-C).", "r²SCAN relaxation (212 atoms): 33 s on one H100.", "r²SCAN single point, with a search for lower electronic states, in the DFT code (212 atoms): 40 s on one H200.", "PBEsol single point, with a search for lower electronic states, in the DFT code, 2 runs (212 atoms): 86 to 91 s each on one H100.", "PBEsol single point, with a search for lower electronic states, in the DFT code (212 atoms): 91 s on one H200.", "RPBE single point, with a search for lower electronic states, in the DFT code, 2 runs (212 atoms): 91 to 102 s each on one H100."]}